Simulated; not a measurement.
{"formula": "Ba2GeSe4", "space_group": "Ama2", "property": "phonon spectrum", "method": {"name": "harmonic phonons by finite displacements in r²SCAN+rVV10", "program": "The DFT code for the forces and phonopy 4.13 for the interpolation, with our own scripts for the force constants and sums", "known_error": "In our tests of r²SCAN on insulators without moments, the highest optical frequency at Γ, without any longitudinal shift, was typically 1.3% from the measured one (91 crystals) and the entropy at 298 K 1.2% (62), with nine in ten within about 6 and 4%, but one soft polar mode was 30% too low."}, "notes": ["The force constants are from frozen waves at 6 distinct wavevectors, on a superlattice that is at least 13 Å across.", "The LO–TO splitting is from Born charges and ε∞ found by perturbation theory with r²SCAN.", "The optical frequencies at Γ are without the shift of the longitudinal modes.", "The sums over the modes are given whether or not the crystal survives to each temperature, and leave out anharmonicity and thermal expansion.", "An instability between the calculated wavevectors could be missed, as could a weak one to a uniform strain.", "The Debye temperature is that of a Debye spectrum with the same mean frequency, and can lie far from the usual one, which rests on the sound waves.", "The dispersion's lines are in the reciprocal axes of the conventional cell, and run from Γ up to the wave that doubles the primitive cell. A point with * is interpolated, which is least sure for the lowest branches, and can make a real mode imaginary. At ζ = 0 the longitudinal modes have their shift for that direction.", "Wavevectors q are in the reciprocal axes of the conventional cell. After ≡ comes the shortest equivalent one.", "The remaining notes are on the crystal's structure and ground state.", "The gap in r²SCAN+rVV10 is typically 20 to 30% too narrow, by our tests."], "values": {"has_imaginary_modes": false, "highest_frequency_cm-1": 285, "optical_frequencies_at_gamma_cm-1": [33, 40, 46, 47, 50, 52, 55, 63, 73, 75, 80, 85, 93, 97, 100, 100, 101, 113, 114, 117, 119, 122, 128, 128, 130, 137, 140, 152, 166, 169, 175, 199, 201, 258, 258, 267, 270, 274, 279], "highest_longitudinal_frequency_at_gamma_cm-1": 285, "frequencies_at_zone_boundary_cm-1": {"q = (1/2, 1/2, 1/2)": [18, 33, 37, 40, 42, 50, 51, 54, 59, 63, 68, 76, 77, 78, 85, 87, 96, 98, 99, 100, 107, 114, 114, 118, 126, 126, 132, 133, 141, 144, 160, 162, 170, 174, 199, 200, 263, 263, 270, 274, 279, 279], "q = (0, 1/2, 1/2)": [20, 24, 34, 41, 41, 49, 52, 56, 61, 64, 69, 73, 74, 79, 83, 88, 93, 94, 97, 105, 106, 113, 116, 124, 126, 129, 130, 133, 143, 145, 153, 165, 172, 174, 199, 200, 263, 264, 272, 274, 275, 282], "q = (1/2, 0, 0)": [25, 25, 27, 27, 39, 39, 52, 52, 56, 56, 62, 62, 73, 73, 95, 95, 97, 97, 102, 102, 113, 113, 116, 116, 126, 126, 129, 129, 138, 138, 165, 165, 176, 176, 200, 200, 258, 258, 272, 272, 281, 281], "q = (0, 0, 1) ≡ (0, 1, 0)": [26, 28, 35, 42, 49, 50, 56, 56, 62, 69, 70, 70, 77, 82, 87, 92, 93, 96, 101, 103, 105, 109, 118, 122, 125, 132, 133, 135, 138, 140, 155, 164, 168, 172, 198, 199, 269, 270, 272, 275, 278, 278], "q = (1/2, 0, 1) ≡ (1/2, 1, 0)": [33, 33, 39, 39, 43, 43, 59, 59, 60, 60, 75, 75, 77, 77, 91, 91, 94, 94, 99, 99, 107, 107, 120, 120, 130, 130, 136, 136, 136, 136, 160, 160, 170, 170, 199, 199, 270, 270, 274, 274, 276, 276]}, "dispersion_cm-1": {"(ζ, 0, 0)": {"ζ = 0": [0, 0, 0, 33, 45, 46, 47, 50, 52, 55, 63, 73, 75, 80, 88, 97, 99, 100, 100, 101, 113, 114, 117, 119, 124, 128, 129, 130, 137, 140, 152, 169, 175, 182, 199, 201, 258, 259, 270, 274, 279, 282], "ζ = 1/4*": [14, 14, 23, 32, 38, 44, 51, 51, 52, 54, 64, 70, 72, 78, 91, 96, 98, 99, 101, 102, 113, 113, 115, 118, 124, 128, 129, 129, 137, 139, 157, 168, 175, 180, 199, 200, 258, 258, 271, 273, 280, 282], "ζ = 1/2": [25, 25, 27, 27, 39, 39, 52, 52, 56, 56, 62, 62, 73, 73, 95, 95, 97, 97, 102, 102, 113, 113, 116, 116, 126, 126, 129, 129, 138, 138, 165, 165, 176, 176, 200, 200, 258, 258, 272, 272, 281, 281]}, "(0, ζ, 0)": {"ζ = 0": [0, 0, 0, 33, 40, 46, 47, 50, 52, 59, 63, 73, 75, 85, 90, 93, 97, 100, 101, 103, 113, 114, 117, 119, 122, 129, 130, 131, 137, 148, 152, 166, 169, 179, 199, 201, 258, 267, 270, 271, 277, 279], "ζ = 1/2*": [18, 24, 31, 40, 41, 45, 48, 49, 54, 58, 68, 74, 77, 85, 92, 92, 98, 98, 99, 101, 109, 112, 115, 122, 122, 131, 132, 136, 137, 142, 153, 165, 168, 176, 199, 200, 264, 268, 271, 273, 277, 278], "ζ = 1": [26, 28, 35, 42, 49, 50, 56, 56, 62, 69, 70, 70, 77, 82, 87, 92, 93, 96, 101, 103, 105, 109, 118, 122, 125, 132, 133, 135, 138, 140, 155, 164, 168, 172, 198, 199, 269, 270, 272, 275, 278, 278]}, "(0, 0, ζ)": {"ζ = 0": [0, 0, 0, 33, 40, 46, 47, 50, 53, 55, 63, 75, 76, 80, 85, 93, 97, 100, 100, 107, 113, 114, 117, 120, 122, 128, 129, 130, 140, 141, 152, 166, 175, 186, 199, 201, 259, 259, 267, 274, 279, 285], "ζ = 1/2*": [26, 28, 34, 39, 45, 46, 57, 58, 61, 64, 70, 71, 71, 78, 85, 86, 91, 94, 96, 105, 106, 114, 114, 123, 125, 129, 129, 133, 140, 147, 153, 165, 173, 174, 199, 199, 264, 264, 272, 273, 275, 282], "ζ = 1": [26, 28, 35, 42, 49, 50, 56, 56, 62, 69, 70, 70, 77, 82, 87, 92, 93, 96, 101, 103, 105, 109, 118, 122, 125, 132, 133, 135, 138, 140, 155, 164, 168, 172, 198, 199, 269, 270, 272, 275, 278, 278]}}, "density_of_states": {"bin_width_cm-1": 20, "percent_of_modes": [1, 9, 12, 11, 12, 12, 12, 5, 7, 4, 0, 0, 0, 13, 1]}, "mean_frequency_cm-1": 125, "mean_frequency_by_element_cm-1": {"Ba": 80, "Ge": 202, "Se": 128}, "debye_temperature_of_the_mean_frequency_K": 240, "widest_gap_cm-1": 57, "branch_groups": [{"branches": 34, "range_cm-1": [0, 186], "kinetic_energy_percent": {"Se": 58, "Ba": 35}}, {"branches": 2, "range_cm-1": [198, 201], "kinetic_energy_percent": {"Se": 99}}, {"branches": 6, "range_cm-1": [258, 285], "kinetic_energy_percent": {"Ge": 63, "Se": 36}}], "zero_point_energy_meV_per_atom": 23.3, "vibrational_free_energy_meV_per_atom": {"50 K": 22, "100 K": 15, "200 K": -13, "298 K": -52, "600 K": -216, "1000 K": -493}, "vibrational_entropy_J_per_K_mol_atoms": {"50 K": 8.1, "100 K": 18.8, "200 K": 33.5, "298 K": 42.8, "600 K": 59.9, "1000 K": 72.6}, "isochoric_heat_capacity_J_per_K_mol_atoms": {"50 K": 11.7, "100 K": 18.8, "200 K": 22.9, "298 K": 24.0, "600 K": 24.7, "1000 K": 24.9}, "isochoric_specific_heat_at_298_K_J_per_g_K": 0.253, "mean_on_site_force_constant_N_per_m": {"Ba": 66, "Ge": 212, "Se": 96}, "rms_displacement_along_one_axis_at_298_K_Å": {"Ba": 0.148, "Ge": 0.117, "Se": 0.132}, "rms_displacement_along_one_axis_at_0_K_Å": {"Ba": 0.046, "Ge": 0.043, "Se": 0.048}, "rms_displacement_by_axis_at_298_K_Å": {"Ba": {"a": 0.152, "b": 0.144, "c": 0.147}, "Ge": {"a": 0.112, "b": 0.123, "c": 0.116}, "Se": {"a": 0.129, "b": 0.137, "c": 0.131}}}, "structure": {"cell": {"a": 10.622, "b": 10.914, "c": 7.735}, "sites": [["Ba", "4a", 0, 0, 0], ["Ba", "4b", 0.25, 0.1874, 0.4446], ["Ge", "4b", 0.25, 0.2773, 0.9634], ["Se", "4b", 0.25, 0.0847, 0.8208], ["Se", "4b", 0.25, 0.4247, 0.7375], ["Se", "8c", 0.0652, 0.2895, 0.1341]], "relaxed_in": "r²SCAN+rVV10", "starting_structure": "a calculated one from the Open Quantum Materials Database"}, "ground_state": {"method": "r²SCAN+rVV10", "program": "dft", "energy_above_hull_meV_per_atom": 37, "magnetic_order": "none"}, "notes_on_the_results": {"notes": ["The zone's boundary is listed only where a wave doubles the cell. The softest mode there has 63% of its kinetic energy on Ba and 35% on Se. Ba moves furthest.", "The remaining notes are on the crystal's structure and ground state.", "The crystal lies 37 meV per atom above another structure of this formula, a measured one (COD 7222505) in space group P2_1/m."]}, "run_times": {"this_property": ["r²SCAN+rVV10 single point (14 atoms, 64 k-points): 72 s on 4 vCPUs (AMD EPYC).", "r²SCAN+rVV10 single point, 107 runs: from 9 s (14 atoms, 64 k-points) to 94 s (28 atoms, 32 k-points) on 16 vCPUs, summing to 54 min.", "r²SCAN DFPT permittivity and Born charges with their ground state (14 atoms, 32 k-points, further k-points of its own for the field's response): 17 s on 16 vCPUs (AMD EPYC).", "phonopy, phonon spectrum and thermal properties from given force constants (14 atoms): 3 s on 4 vCPUs (Intel Xeon).", "phonopy, phonon density of states from given force constants (14 atoms): 1 s on 4 vCPUs (Intel Xeon).", "phonopy, phonon dispersion from given force constants (14 atoms): 1 s on 4 vCPUs (Intel Xeon).", "Together these used 15 vCPU-hours."]}}